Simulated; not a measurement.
{"formula": "CuGaSiSe4", "space_group": "I-4", "property": "dielectric response", "method": {"name": "r²SCAN perturbation theory, at 0 K", "program": "dft", "known_error": "In our tests against measurements, in r²SCAN, electronic permittivities over 5, in transition metals' compounds, were typically 16% too high (12 crystals), and static ones under 20 in those compounds were 13% off (10, mostly measured at room temperature)."}, "notes": ["Our six compounds of Cu had electronic permittivities 15 to 38% too high.", "The indices and the reflectance, at normal incidence, hold well below the gap and above the vibrations, and the polarisability is by Clausius and Mossotti's relation. A single permittivity is a mean over directions, and the single index and the reflectance follow from the mean electronic permittivity. The principal indices are listed lowest first, and the birefringence is their spread.", "Tensors have x along a and y in the plane of a and b, and a Born tensor is that of the atom at its site's listed position, with a row for each direction of the field.", "The listed frequencies are harmonic, at Γ and transverse, with each degenerate set given once. Stability away from Γ wasn't calculated.", "The static permittivity is for a cell that keeps its shape, so it leaves out any part from a piezoelectric strain.", "The remaining notes are on the crystal's structure and ground state.", "r²SCAN puts Cu's and Ag's filled d levels too high, so such a compound's gap is typically 0.6 to 1.1 eV too narrow, and can close."], "caution": "Some of these results are doubtful; see the notes after them.", "values": {"static_permittivity": 9.75, "electronic_permittivity": 7.46, "ionic_permittivity": 2.29, "refractive_index": 2.73, "principal_refractive_indices": [2.722, 2.722, 2.75], "birefringence": 0.028, "reflectance_below_the_gap": 0.215, "electronic_polarisability_Å3_per_formula_unit": 26.6, "static_permittivity_tensor": [[9.44, 0, 0], [0, 9.44, 0], [0, 0, 10.4]], "electronic_permittivity_tensor": [[7.41, 0, 0], [0, 7.41, 0], [0, 0, 7.56]], "born_charges_e": [{"site": "Cu", "mean": 0.77, "tensor": [[0.82, 0.08, 0], [-0.08, 0.82, 0], [0, 0, 0.68]]}, {"site": "Ga", "mean": 2.72, "tensor": [[2.74, 0.67, 0], [-0.67, 2.74, 0], [0, 0, 2.7]]}, {"site": "Si", "mean": 2.74, "tensor": [[2.51, -0.47, 0], [0.47, 2.51, 0], [0, 0, 3.21]]}, {"site": "Se", "mean": -1.56, "tensor": [[-1.83, -0.13, 0.71], [0.01, -1.2, -0.05], [0.75, -0.28, -1.65]]}], "infrared_active_frequencies_cm-1": [74, 92, 116, 154, 175, 182, 239, 247, 371, 413], "permittivity_that_each_adds": [0.18, 0.1, 0.15, 0.09, 0.05, 0.2, 0.63, 0.25, 0.29, 0.34], "other_optical_frequencies_cm-1": [143, 182, 220], "highest_polar_longitudinal_frequency_cm-1": 428}, "structure": {"cell": {"a": 5.63, "c": 10.279}, "sites": [["Cu", "2a", 0, 0, 0], ["Ga", "2b", 0, 0, 0.5], ["Si", "2c", 0, 0.5, 0.25], ["Se", "8g", 0.2454, 0.2527, 0.1344]], "relaxed_in": "r²SCAN", "starting_structure": "a calculated one, made by putting other elements into a structure from the Materials Project or the Crystallography Open Database and relaxing it with the learned potential PET-OMat"}, "ground_state": {"method": "r²SCAN", "program": "dft", "energy_above_hull_meV_per_atom": 8, "magnetic_order": "none"}, "notes_on_the_results": {"notes": ["The k-mesh may be coarse for the vibrations. It wasn't refined further, since a small error in their forces would change the static permittivity by under 4%.", "Of the 2.29 that the ions add to the mean permittivity, 0.63 comes from the vibration at 239 cm⁻¹ (kinetic energy 50% Se and 50% Ga), 0.34 from that at 413 cm⁻¹ (83% Si and 16% Se) and 0.29 from that at 371 cm⁻¹ (83% Si and 15% Se). The lowest vibration that adds 0.1 or more is at 74 cm⁻¹ (62% Se and 31% Cu), and adds 0.18. The polar vibrations' mean frequency, weighted by what each adds and taken over inverse squares, is 162 cm⁻¹.", "The lowest optical vibration's kinetic energy is 62% Se and 31% Cu, and the highest one's 83% Si and 16% Se."]}, "run_times": {"this_property": ["r²SCAN DFPT Γ-point phonons, permittivity and Born charges with their ground state (7 atoms, 5×5×5 k-mesh, further k-points of its own for the field's response): 33 s on 16 vCPUs (AMD EPYC)."]}}